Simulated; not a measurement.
{"formula": "SrAg2Au", "space_group": "Cmcm", "property": "plasma frequency and Fermi velocity", "method": {"name": "r²SCAN", "program": "The DFT code and BoltzTraP2 26.3.1", "known_error": "In our tests on 28 metals, its plasma frequencies missed the measured ones by 13% in the median and were mostly too high, most of all in the magnets Fe and FeSn, at 1.7 and 2.6 times the measured."}, "notes": ["BoltzTraP2 interpolated the bands from 505 irreducible k-points. The sums over the Fermi surface are at 300 K, without spin–orbit coupling. The plasma frequency is Drude's, unscreened. All electrons are taken to have one mean free path λ, which isn't calculated. Correlations that make electrons heavier are left out."], "values": {"plasma_frequency_eV": 4.4, "rms_fermi_velocity_1e5_m_per_s": 7.65, "resistivity_times_mean_free_path_1e-16_ohm_m2": 20.5, "lowest_plasma_frequency_eV": 3.26, "highest_plasma_frequency_eV": 5.25, "resistivity_times_mean_free_path_along_best_axis_1e-16_ohm_m2": 15.6, "resistivity_times_mean_free_path_along_worst_axis_1e-16_ohm_m2": 32.7}, "structure": {"cell": {"a": 4.655, "b": 10.626, "c": 7.451}, "sites": [["Sr", "4c", 0, 0.0815, 0.25], ["Ag", "8f", 0, 0.3731, 0.0599], ["Au", "4c", 0, 0.7885, 0.25]], "relaxed_in": "r²SCAN", "starting_structure": "a calculated one from the Alexandria database"}, "ground_state": {"method": "r²SCAN", "program": "dft", "energy_above_hull_meV_per_atom": 35, "magnetic_order": "none"}, "notes_on_the_results": {"notes": ["The plasma frequency is 5.25 eV along c, 4.46 along a and 3.26 along b, with a root mean square of 4.40. On their own k-mesh, these sums have 0.29 states per eV and atom at the Fermi level.", "The resistivity times λ is 15.6 × 10⁻¹⁶ Ω m² along c, 19.3 along a and 32.7 along b, with a harmonic mean of 20.5."]}, "run_times": {"this_property": ["r²SCAN single point with band energies (8 atoms, 240 k-points, bands at 90 k-points): 43 s on 4 vCPUs (Intel Xeon).", "r²SCAN single point with band energies, 4 runs (8 atoms, 240 k-points): from 16 s (bands at 228 k-points) to 38 s (bands at 320 k-points) on 16 vCPUs (Intel Xeon), summing to 96 s.", "BoltzTraP2, band interpolation and Boltzmann transport, 3 runs (8 atoms, 5 bands): from 7 s (90 irreducible k-points) to 7 s (505 irreducible k-points) on 4 vCPUs (Intel Xeon), summing to 21 s.", "Together these used 30 vCPU-minutes."]}}